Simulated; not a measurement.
{"formula": "SrZn(CO3)2", "space_group": "R-3", "property": "relaxed structure and formation energy", "method": {"name": "r²SCAN", "program": "dft", "known_error": "On oxides and halides in our tests, it missed measured formation enthalpies by 0.07 eV per atom and volumes by 1% on average. Its competing phases and elements may have used one too. Put on one zero, their energies agreed within 0.13 meV per atom in nine of ten, but about one magnetic run in fifty ended in another state."}, "notes": ["A learned potential took the relaxation's first steps, and DFT finished it. No distortion of lower symmetry was looked for, except any that an order of spins or orbitals brings, so the crystal may be unstable against one.", "The hull is built from a list of measured and predicted phases of these elements, in the same method. Most of those were relaxed by a learned potential and then loosely by DFT, which in a few left the potential's cell as it was.", "Our list of phases has no other structure of this formula, so none was compared.", "The gap in r²SCAN is typically 20 to 30% too narrow, by our tests."], "values": {"formation_energy_eV_per_atom": -1.996, "energy_above_hull_meV_per_atom": 23, "cohesive_energy_eV_per_atom": 5.55, "band_gap_eV": 4.72, "gap_is_direct": false, "least_direct_gap_eV": 5.44, "density_g_per_cm3": 3.92, "volume_Å3_per_atom": 11.56, "magnetic_order": "none", "dimensions_of_bonding": 3, "is_polar": false, "nearest_neighbours_Å": {"C–O": 1.29, "Zn–O": 2.09, "Sr–O": 2.53}, "neighbours": {"Sr": "6 O at 2.53 Å [SrO₆ octahedron; 6 more O at 3.29 Å]", "Zn": "6 O at 2.09 Å [ZnO₆ octahedron]", "C": "3 O at 1.29 Å", "O": "1 C at 1.29 Å, 1 Zn at 2.09 Å (C–O–Zn 130°) and 1 Sr at 2.53 Å"}, "shortest_distances_of_other_pairs_Å": {"Sr–Zn": 3.96}, "lowest_mixture_of_other_formulas": [{"formula": "SrCO3", "space_group": "Pnma", "share_of_atoms": 0.5, "formation_energy_eV_per_atom": -2.464, "structure_is_from": "the Materials Project"}, {"formula": "ZnCO3", "space_group": "R-3c", "share_of_atoms": 0.5, "formation_energy_eV_per_atom": -1.574, "structure_is_from": "the Materials Project"}], "energy_above_that_mixture_meV_per_atom": 23}, "structure": {"cell": {"a": 4.907, "c": 16.633}, "sites": [["Sr", "3a", 0, 0, 0], ["Zn", "3b", 0, 0, 0.5], ["C", "6c", 0, 0, 0.239], ["O", "18f", 0.0503, 0.2836, 0.241]], "relaxed_in": "r²SCAN", "before_relaxation": {"source": "a calculated one, made by putting other elements into a structure from the Materials Project or the Crystallography Open Database and relaxing it with the learned potential PET-OMat", "space_group": "R-3", "cell": {"a": 4.967, "c": 16.954}, "sites": [["Sr", "3a", 0, 0, 0], ["Zn", "3b", 0, 0, 0.5], ["C", "6c", 0, 0, 0.2389], ["O", "18f", 0.0452, 0.2812, 0.241]]}}, "notes_on_the_results": {"notes": ["Through its 6 O, Sr shares corners with 6 Zn and 6 C. Through its 6 O, Zn shares corners with 6 Sr and 6 C. Through its 3 O, C shares corners with 3 Sr and 3 Zn.", "The formation energy is relative to fcc Sr (ferromagnetic in r²SCAN, unlike the real metal; the moments lower that metal by about 8 meV per Sr atom), hcp Zn, graphite and O₂ molecules.", "No moments survive from a start with parallel spins.", "The band gap is indirect, from the zone-boundary point k = (0.5, 0, 0.5) to the zone-boundary point k = (0, 0, 1.5). The least direct gap lies at a point near k = (0.02, 0.07, 1.22). Here k is in the reciprocal axes of the conventional cell."]}, "run_times": {"relaxation_and_ground_state": ["The learned potential PET-MAD, first guess at the structure, which DFT may not use (10 atoms): 10 s on 4 vCPUs (Intel Xeon).", "r²SCAN single point, 2 runs (10 atoms): 6 s (81 k-points, spin-polarised) and 10 s (432 k-points) on 4 vCPUs (Intel Xeon 6975P-C).", "r²SCAN relaxation (10 atoms, 81 k-points, 5 steps): 5 s on 4 vCPUs (AMD EPYC 9R45).", "r²SCAN single point with band energies, 3 runs (10 atoms, 81 k-points): from 4 s (bands at 38 k-points) to 11 s (bands at 140 k-points) on 4 vCPUs, summing to 22 s.", "Together these used 3.5 vCPU-minutes."]}}